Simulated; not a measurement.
{"material": "amorphous SiO₂/largely crystalline HfO₂ with an oxide layer of 50% Al and 50% Ce, at 10.9×10¹⁴ cations/cm²", "family": "thinner and thicker dipole layers between amorphous silica and largely crystalline hafnia", "design": {"dopant": "Al", "codopant": "Ce", "share": 50, "cations": 12}, "added_cations_1e14_per_cm2": {"Al": 5.44, "Ce": 5.44}, "method": "Learned potentials made this structure. NEP89 quenched the two films, and PET-MAD relaxed them, and then, with every mass set to 25 u, melted the middle of the stack at 5000 K, held it at 3200 K for 4.5 ps, cooled it to 1400 K in 9 ps and then to 100 K, and relaxed it. r²SCAN at 500 eV (PAW, Γ point, dipole correction) then relaxed it for up to 12 steps, towards 0.12 eV/Å. Atoms tagged 0 stayed where the potentials put them, and those tagged 2 moved as one body. The undoped stacks' and crystalline oxides' values were calculated beforehand in the DFT code, with the same PAW files. A threshold shift is the vacuum step of a blank, which is the same stack with a layer of HfO₂, less this stack's. The blank's layer has as many cations as this one. What HSE06 adds to the blank is taken from a blank with eight. No cell was tested for whether bonds still join the silica to the hafnia.", "check_against_measurements": "At this dose the method failed its check. With La, Al and Y, mean shifts from the blank were 0.37 V off, where predicting no shift gives 0.29, though the three came out in the measured order. From the stack with no layer, which wasn't the check's zero, they were 0.20 V off. The measured values were interpolated or scaled from other doses, and the other elements and quantities are unchecked at this one. Measured with Al alone, in other stacks: +40 mV for each 10¹⁴/cm² (Suarez-Segovia et al., IEEE Electron Device Letters), and +0.12 V for 0.56 nm of its oxide (Zheng et al., IEEE Transactions on Electron Devices, 2022). No measured shift was compared for Ce.", "limits": "There is no silicon channel, gate metal or fixed charge, and the layer was put at the interface by hand. The potentials have no explicit long-range electrostatics. PET-MAD's energies favour large dipoles more than r²SCAN's do, so it probably exaggerates differences between layers. The slab's free faces can set its gap. The melt's height is fixed by an assumed volume for each oxide, which the added thickness mostly repeats.", "note": "This is one small glass. Its step scatters from glass to glass by 0.6 to 1.2 V, depending on the layer, so only the mean of many is a prediction. A state's shares are as the DFT code divides it among the atoms, and another division would give other shares.", "zero_of_the_shifts": "The blank only adds HfO₂ to HfO₂, which should shift nothing, yet its vacuum step lies 0.41 ± 0.05 V from that of the stack with no layer, for an unknown cause. So the zero of these shifts is unsure by about that much, and those from the blank were mostly more negative than the measured ones.", "threshold_shift_of_all_cells_V": {"mean": -0.475, "standard_error": 0.065, "cells": 122, "mean_from_the_stack_with_no_layer": -0.058}, "r2SCAN": {"vacuum_step_hafnia_less_silica_eV": -1.684, "slab_gap_eV": 1.312, "highest_filled_state_shares": {"O": 0.92, "Si": 0.01, "Hf": 0.0, "Ce": 0.02, "Al": 0.04}, "lowest_empty_state_shares": {"O": 0.03, "Si": 0.0, "Hf": 0.0, "Ce": 0.97, "Al": 0.0}, "threshold_shift_V": 0.433, "largest_force_left_eV_per_angstrom": 0.072, "dopants": {"Al": {"effective_coordination_number": 4.11, "oxygen_bond_angstrom": 1.793, "share_of_its_oxygens_on_Si": 0.5, "share_of_its_oxygens_on_Hf": 0.32}, "Ce": {"effective_coordination_number": 5.52, "oxygen_bond_angstrom": 2.27, "share_of_its_oxygens_on_Si": 0.37, "share_of_its_oxygens_on_Hf": 0.52}}, "Si_O_Si_bridges": 38, "oxygens_on_one_Si": 20, "O_O_bonds": 0}, "structure_from_the_learned_potentials": {"cell_angstrom": [10.5, 10.5, 30.0], "elements": "O O O O Si O O Si Si Si O O Si O O O O Si Si O O O O O Si Si O Si O O O O O Si Si Si O Si Si Si Si O O O O O O Si O O O O O O O O O O Si Si Si O O Si O O Si O O O Si O O O Hf O O Hf O O O Hf O O Hf O Hf Hf O O O O Hf Hf Hf O O O Hf Hf O O O O O O O Hf Hf Hf Hf O O Hf Hf O O O O Hf O O Hf Hf O Hf O Hf O O O Hf O O O O O O Hf O O O O O O O Ce Ce Al O O O O O O Al O O O Ce O Al Al Al O O Ce O O O Ce Al O Ce O O O", "tags": "010010111110011101101110100110101000000001110010011010100001000001101110212112121222212221121112211222222211111112221111121121121212121222221211111111111111111111111111111111111", "positions_angstrom": [[6.782, 2.084, 7.364], [9.266, 8.601, 10.418], [2.41, 1.189, 8.162], [6.141, 0.869, 5.124], [3.102, 9.674, 10.403], [6.708, 7.78, 6.393], [5.222, 7.336, 12.059], [10.253, 2.318, 10.717], [10.043, 5.01, 9.645], [9.386, 4.656, 18.76], [2.804, 6.177, 12.491], [4.824, 8.987, 5.245], [7.979, 6.825, 6.811], [6.674, 2.282, 12.134], [8.661, 8.199, 13.066], [0.807, 5.241, 10.611], [10.348, 5.186, 8.046], [2.743, 2.01, 9.563], [8.389, 7.478, 9.726], [9.706, 1.882, 7.767], [1.346, 2.324, 10.337], [7.696, 10.428, 12.026], [8.826, 5.977, 10.129], [5.014, 4.557, 7.561], [6.414, 0.858, 11.446], [10.426, 5.354, 6.431], [1.465, 5.712, 5.979], [9.383, 6.914, 13.793], [2.069, 9.28, 9.242], [2.702, 5.34, 8.257], [9.521, 3.502, 9.897], [10.083, 3.88, 5.874], [9.84, 2.434, 12.263], [9.359, 0.531, 8.601], [7.016, 2.098, 5.751], [4.957, 0.007, 5.853], [5.346, 5.989, 5.303], [6.513, 0.741, 8.221], [1.21, 9.049, 7.885], [5.143, 7.518, 5.912], [9.977, 2.309, 6.22], [6.801, 7.7, 10.04], [3.448, 0.775, 10.373], [8.409, 5.652, 13.537], [9.336, 6.486, 5.935], [7.905, 10.429, 8.24], [3.699, 3.373, 9.496], [2.366, 6.455, 7.13], [0.948, 1.643, 5.885], [0.122, 10.184, 12.629], [6.207, 0.943, 9.822], [7.331, 5.355, 7.0], [1.628, 8.748, 14.301], [8.602, 1.874, 5.411], [4.766, 5.992, 9.864], [1.222, 7.476, 7.675], [6.362, 3.542, 5.351], [3.753, 7.246, 6.776], [2.174, 0.802, 6.565], [5.284, 7.441, 10.421], [5.979, 4.816, 6.281], [10.334, 9.829, 8.16], [5.356, 10.391, 7.45], [4.13, 4.898, 8.878], [1.809, 9.721, 6.537], [4.393, 8.722, 10.056], [4.359, 6.274, 12.992], [3.577, 0.885, 5.745], [9.58, 0.918, 10.154], [3.617, 3.481, 15.584], [1.628, 9.892, 13.126], [8.545, 7.534, 8.131], [7.639, 5.67, 23.049], [4.142, 6.617, 19.435], [2.387, 6.789, 23.346], [5.261, 7.905, 17.05], [4.277, 2.212, 19.017], [9.389, 1.537, 23.347], [3.939, 9.606, 19.212], [7.637, 8.196, 22.857], [0.802, 7.499, 19.188], [4.137, 4.205, 24.446], [4.129, 2.948, 22.863], [5.888, 8.161, 24.809], [2.387, 1.54, 23.347], [8.058, 4.613, 19.769], [5.889, 6.787, 23.341], [4.137, 9.454, 24.444], [2.39, 5.355, 24.876], [2.092, 5.809, 15.34], [2.489, 4.361, 20.759], [0.634, 8.195, 22.86], [7.559, 2.792, 20.638], [3.993, 9.485, 17.028], [4.058, 3.089, 20.834], [5.891, 5.353, 24.869], [0.636, 2.946, 22.864], [2.612, 8.024, 16.99], [5.57, 0.535, 19.461], [5.888, 1.538, 23.346], [9.388, 2.91, 24.817], [2.385, 8.162, 24.815], [5.888, 0.102, 24.872], [2.389, 0.104, 24.873], [4.137, 0.423, 23.053], [7.637, 2.946, 22.861], [9.633, 9.363, 20.598], [2.973, 2.764, 17.467], [6.182, 5.768, 19.601], [7.946, 8.415, 20.759], [4.291, 8.208, 20.683], [9.389, 3.14, 18.196], [9.465, 2.195, 21.109], [0.637, 9.451, 24.444], [7.638, 9.45, 24.442], [9.388, 0.1, 24.874], [5.281, 4.997, 13.171], [9.397, 6.963, 21.291], [5.886, 7.006, 21.267], [0.832, 2.902, 20.622], [0.649, 10.405, 17.286], [7.638, 0.421, 23.055], [7.543, 10.478, 16.45], [10.472, 1.819, 17.179], [9.387, 8.159, 24.812], [2.112, 5.945, 19.498], [2.425, 1.798, 21.255], [7.639, 4.204, 24.442], [5.752, 1.699, 21.242], [9.387, 5.353, 24.871], [5.777, 4.141, 20.702], [0.638, 4.202, 24.448], [1.392, 2.261, 18.748], [5.887, 2.913, 24.814], [7.406, 7.321, 19.154], [0.638, 0.419, 23.054], [0.64, 5.668, 23.055], [2.386, 2.912, 24.819], [9.39, 6.787, 23.342], [4.129, 8.198, 22.859], [4.026, 7.168, 14.322], [4.137, 5.672, 23.054], [3.434, 0.986, 16.607], [6.377, 6.216, 15.29], [7.199, 3.475, 14.637], [9.29, 5.816, 17.678], [4.219, 6.135, 16.495], [4.253, 1.338, 14.463], [6.836, 5.064, 14.048], [8.992, 1.282, 15.919], [0.263, 4.74, 19.692], [1.533, 3.918, 13.336], [2.31, 7.333, 21.172], [8.698, 9.09, 17.401], [6.102, 9.478, 20.64], [0.318, 8.038, 20.896], [6.641, 0.702, 14.668], [9.592, 7.288, 15.386], [5.855, 0.031, 17.521], [0.382, 8.408, 17.046], [7.226, 8.829, 15.379], [9.214, 9.445, 11.913], [1.986, 4.076, 14.967], [1.261, 5.228, 12.261], [5.953, 5.364, 17.707], [4.495, 9.768, 14.992], [6.18, 9.082, 13.629], [2.509, 9.288, 11.862], [2.431, 0.73, 13.657], [0.414, 6.559, 13.216], [7.612, 7.055, 16.825], [2.078, 7.069, 14.072], [1.188, 2.98, 16.171], [8.267, 2.102, 13.668], [5.219, 0.097, 12.317], [2.845, 4.803, 17.97], [7.334, 1.462, 19.224]]}, "structure_after_r2SCAN": {"cell_angstrom": [10.5, 10.5, 30.0], "elements": "O O O O Si O O Si Si Si O O Si O O O O Si Si O O O O O Si Si O Si O O O O O Si Si Si O Si Si Si Si O O O O O O Si O O O O O O O O O O Si Si Si O O Si O O Si O O O Si O O O Hf O O Hf O O O Hf O O Hf O Hf Hf O O O O Hf Hf Hf O O O Hf Hf O O O O O O O Hf Hf Hf Hf O O Hf Hf O O O O Hf O O Hf Hf O Hf O Hf O O O Hf O O O O O O Hf O O O O O O O Ce Ce Al O O O O O O Al O O O Ce O Al Al Al O O Ce O O O Ce Al O Ce O O O", "tags": "010010111110011101101110100110101000000001110010011010100001000001101110212112121222212221121112211222222211111112221111121121121212121222221211111111111111111111111111111111111", "positions_angstrom": [[6.782, 2.084, 7.364], [9.318, 8.614, 10.374], [2.41, 1.189, 8.162], [6.141, 0.869, 5.124], [3.114, 9.682, 10.385], [6.708, 7.78, 6.393], [5.276, 7.39, 12.016], [10.275, 2.332, 10.687], [10.045, 5.016, 9.634], [9.616, 4.772, 18.611], [2.858, 6.219, 12.39], [4.824, 8.987, 5.245], [7.979, 6.825, 6.811], [6.84, 2.345, 12.048], [8.69, 8.18, 12.961], [0.839, 5.242, 10.553], [10.348, 5.186, 8.046], [2.755, 2.016, 9.547], [8.418, 7.49, 9.718], [9.706, 1.882, 7.767], [1.355, 2.348, 10.293], [7.718, 10.406, 11.964], [8.846, 5.993, 10.143], [5.014, 4.557, 7.561], [6.492, 0.916, 11.418], [10.426, 5.354, 6.431], [1.465, 5.712, 5.979], [9.44, 6.903, 13.671], [2.066, 9.278, 9.247], [2.702, 5.34, 8.257], [9.511, 3.514, 9.901], [10.083, 3.88, 5.874], [9.949, 2.457, 12.252], [9.359, 0.531, 8.601], [7.016, 2.098, 5.751], [4.957, 0.007, 5.853], [5.346, 5.989, 5.303], [6.513, 0.741, 8.221], [1.21, 9.049, 7.885], [5.143, 7.518, 5.912], [9.977, 2.309, 6.22], [6.832, 7.728, 10.027], [3.446, 0.784, 10.372], [8.488, 5.613, 13.428], [9.336, 6.486, 5.935], [7.905, 10.429, 8.24], [3.712, 3.379, 9.506], [2.366, 6.455, 7.13], [0.948, 1.643, 5.885], [0.157, 10.181, 12.62], [6.204, 0.966, 9.814], [7.331, 5.355, 7.0], [1.658, 8.751, 14.29], [8.602, 1.874, 5.411], [4.772, 6.021, 9.841], [1.222, 7.476, 7.675], [6.362, 3.542, 5.351], [3.753, 7.246, 6.776], [2.174, 0.802, 6.565], [5.309, 7.471, 10.374], [5.979, 4.816, 6.281], [10.334, 9.829, 8.16], [5.356, 10.391, 7.45], [4.13, 4.898, 8.878], [1.809, 9.721, 6.537], [4.42, 8.756, 10.026], [4.401, 6.318, 12.912], [3.577, 0.885, 5.745], [9.587, 0.925, 10.158], [3.748, 3.556, 15.473], [1.666, 9.904, 13.115], [8.545, 7.534, 8.131], [7.872, 5.838, 22.904], [4.366, 6.741, 19.31], [2.62, 6.958, 23.2], [5.449, 8.015, 16.944], [4.485, 2.335, 18.882], [9.622, 1.706, 23.202], [4.138, 9.743, 19.105], [7.87, 8.365, 22.712], [1.011, 7.594, 19.038], [4.37, 4.374, 24.3], [4.362, 3.117, 22.717], [6.12, 8.33, 24.663], [2.62, 1.709, 23.202], [8.284, 4.736, 19.615], [6.122, 6.956, 23.195], [4.369, 9.623, 24.298], [2.623, 5.524, 24.73], [2.132, 5.855, 15.283], [2.708, 4.504, 20.647], [0.867, 8.364, 22.714], [7.785, 2.925, 20.491], [4.166, 9.572, 16.961], [4.28, 3.235, 20.696], [6.123, 5.522, 24.724], [0.868, 3.115, 22.719], [2.827, 8.068, 16.91], [5.79, 0.675, 19.333], [6.121, 1.707, 23.2], [9.621, 3.079, 24.672], [2.618, 8.331, 24.67], [6.12, 0.271, 24.727], [2.621, 0.273, 24.728], [4.37, 0.592, 22.908], [7.87, 3.114, 22.716], [9.868, 9.496, 20.411], [3.155, 2.847, 17.37], [6.409, 5.9, 19.464], [8.184, 8.543, 20.602], [4.522, 8.342, 20.55], [9.603, 3.26, 18.039], [9.687, 2.332, 20.971], [0.87, 9.62, 24.299], [7.871, 9.619, 24.297], [9.621, 0.269, 24.728], [5.32, 5.034, 13.074], [9.634, 7.108, 21.144], [6.127, 7.15, 21.118], [1.055, 3.026, 20.494], [0.906, 10.453, 17.107], [7.871, 0.59, 22.91], [7.722, 10.559, 16.344], [10.66, 1.864, 17.086], [9.62, 8.328, 24.666], [2.337, 6.063, 19.372], [2.66, 1.939, 21.111], [7.872, 4.373, 24.297], [5.975, 1.838, 21.098], [9.62, 5.522, 24.726], [6.004, 4.272, 20.551], [0.871, 4.371, 24.303], [1.586, 2.325, 18.631], [6.119, 3.082, 24.668], [7.643, 7.432, 19.0], [0.871, 0.588, 22.909], [0.873, 5.837, 22.91], [2.619, 3.081, 24.674], [9.622, 6.956, 23.197], [4.362, 8.367, 22.714], [4.046, 7.207, 14.238], [4.37, 5.84, 22.909], [3.647, 1.078, 16.505], [6.452, 6.377, 15.095], [7.181, 3.559, 14.63], [9.531, 5.948, 17.543], [4.364, 6.256, 16.394], [4.341, 1.391, 14.355], [6.874, 5.121, 13.945], [9.157, 1.378, 15.827], [0.492, 4.844, 19.541], [1.664, 3.949, 13.254], [2.52, 7.483, 21.023], [8.934, 9.178, 17.253], [6.334, 9.603, 20.478], [0.554, 8.178, 20.739], [6.783, 0.759, 14.604], [9.654, 7.295, 15.25], [6.046, 0.116, 17.407], [0.552, 8.45, 16.9], [7.41, 8.915, 15.28], [9.263, 9.472, 11.854], [2.11, 4.132, 14.882], [1.338, 5.241, 12.176], [6.166, 5.497, 17.565], [4.628, 9.821, 14.906], [6.295, 9.119, 13.567], [2.554, 9.292, 11.861], [2.464, 0.731, 13.665], [0.475, 6.568, 13.114], [7.78, 7.119, 16.672], [2.122, 7.082, 13.994], [1.349, 3.003, 16.061], [8.352, 2.233, 13.651], [5.286, 0.228, 12.33], [3.069, 4.885, 17.865], [7.553, 1.59, 19.076]]}, "run_times": ["melt and quench of 2 cells with the learned potential PET-MAD, 64 runs (177 atoms): 2,208 to 4,843 s each on 4 vCPUs (AMD EPYC, Intel Xeon).", "r²SCAN relaxation, 127 runs (177 atoms): 506 to 12,526 s each on 16 vCPUs (AMD EPYC, Intel Xeon).", "HSE06 single point, 4 runs (177 atoms): 598 to 713 s each on 16 vCPUs (AMD EPYC).", "r²SCAN relaxation, with no result as it passed its time limit: 21,604 s on 16 vCPUs (AMD EPYC)."]}